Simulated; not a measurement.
{"formula": "Hf2GeSb", "space_group": "R3m", "property": "plasma frequency and Fermi velocity", "method": {"name": "r²SCAN", "program": "The DFT code and BoltzTraP2 26.3.1", "known_error": "In our tests on 28 metals, its plasma frequencies missed the measured ones by 13% in the median and were mostly too high, most of all in the magnets Fe and FeSn, at 1.7 and 2.6 times the measured."}, "notes": ["BoltzTraP2 interpolated the bands from 266 irreducible k-points. The sums over the Fermi surface are at 300 K, without spin–orbit coupling. The plasma frequency is Drude's, unscreened. All electrons are taken to have one mean free path λ, which isn't calculated. Correlations that make electrons heavier are left out."], "caution": "The crystal's structure or ground state is in some doubt; see the notes after the results.", "structure": {"cell": {"a": 3.909, "c": 20.014}, "sites": [["Hf", "3a", 0, 0, 0], ["Hf", "3a", 0, 0, 0.1877], ["Ge", "3a", 0, 0, 0.591], ["Sb", "3a", 0, 0, 0.7603]], "relaxed_in": "r²SCAN", "starting_structure": "a calculated one from the Alexandria database"}, "values": {"plasma_frequency_eV": 3.28, "rms_fermi_velocity_1e5_m_per_s": 4.24, "resistivity_times_mean_free_path_1e-16_ohm_m2": 19.9, "lowest_plasma_frequency_eV": 2.12, "highest_plasma_frequency_eV": 3.73, "resistivity_times_mean_free_path_along_best_axis_1e-16_ohm_m2": 15.7, "resistivity_times_mean_free_path_along_worst_axis_1e-16_ohm_m2": 42.1}, "ground_state": {"method": "r²SCAN", "program": "dft", "energy_above_hull_meV_per_atom": 87, "magnetic_order": "none"}, "notes_on_the_results": {"notes": ["The plasma frequency is 3.73 eV in the ab plane and 2.12 along c, with a root mean square of 3.28. On their own k-mesh, these sums have 0.51 states per eV and atom at the Fermi level.", "The resistivity times λ is 15.7 × 10⁻¹⁶ Ω m² in the ab plane and 42.1 along c, with a harmonic mean of 19.9.", "The remaining notes are on the crystal's structure and ground state.", "The crystal lies 87 meV per atom above another structure of this formula, one built by analogy with a form of Hf₂SbP, in space group P6_3/mmc."]}, "run_times": {"this_property": ["r²SCAN single point with band energies, 3 runs (4 atoms, 500 k-points): from 15 s (bands at 98 k-points) to 28 s (bands at 320 k-points) on 4 vCPUs (Intel Xeon), summing to 64 s.", "BoltzTraP2, band interpolation and Boltzmann transport, 2 runs (4 atoms, 3 bands): 4 s (98 irreducible k-points) and 5 s (266 irreducible k-points) on 4 vCPUs (AMD EPYC).", "Together these used 4.9 vCPU-minutes."]}}